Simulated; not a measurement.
{"formula": "C21H16OS", "space_group": "P-1", "property": "refractive index and optical absorption", "method": {"name": "r²SCAN+rVV10 by independent particles, moved to HSE06's gap, without excitons, local fields, phonons or spin–orbit coupling", "program": "dft", "known_error": "In our tests on three crystals of molecules or rare-gas atoms the refractive index was 6 to 9% too high, partly because their relaxed cells are denser than the measured ones."}, "notes": ["Local fields, which are strong in a molecule or a molecular ion, would lower the index most along its bonds, and can halve the birefringence, though they hardly changed a carbonate's.", "The onsets rest on HSE06's gap, which is too narrow in such crystals, and leave out excitons, which lower a real edge and so take back much of that error, or reverse it. In our two tests, that gap lay 0.3 and 0.4 eV above the measured edge of absorption.", "Coordinates of k are in the reciprocal axes of the conventional cell.", "The remaining notes are on the crystal's structure and ground state.", "In a crystal of molecules, the gap in r²SCAN+rVV10 was typically 35 to 45% narrower than by G₀W₀ in our tests."], "structure": {"cell": {"a": 8.901, "b": 9.15, "c": 11.583, "alpha": 112.58, "beta": 94.06, "gamma": 113.94}, "sites": [["C", "2i", 0.002, 0.2474, 0.4933], ["C", "2i", 0.0434, 0.2285, 0.3765], ["C", "2i", 0.0938, 0.4123, 0.604], ["C", "2i", 0.0919, 0.7694, 0.3343], ["C", "2i", 0.1185, 0.8695, 0.4648], ["C", "2i", 0.1118, 0.2478, 0.1311], ["C", "2i", 0.163, 0.6551, 0.1287], ["C", "2i", 0.1644, 0.2292, 0.0185], ["C", "2i", 0.1703, 0.8014, 0.235], ["C", "2i", 0.1768, 0.375, 0.3737], ["C", "2i", 0.2251, 0.5605, 0.6049], ["C", "2i", 0.2298, 0.3579, 0.2534], ["C", "2i", 0.2361, 0.6788, 0.0314], ["C", "2i", 0.2533, 0.9724, 0.2415], ["C", "2i", 0.2652, 0.5391, 0.4879], ["C", "2i", 0.3178, 0.8486, 0.038], ["C", "2i", 0.3263, 0.9949, 0.1434], ["C", "2i", 0.3364, 0.3196, 0.0256], ["C", "2i", 0.4037, 0.0569, 0.6651], ["C", "2i", 0.4022, 0.4495, 0.2592], ["C", "2i", 0.4549, 0.4305, 0.1467], ["H", "2i", -0.0231, 0.1788, 0.1237], ["H", "2i", 0.0223, 0.9, 0.7095], ["H", "2i", 0.0695, 0.1451, 0.9253], ["H", "2i", 0.1009, 0.5229, 0.1233], ["H", "2i", 0.2267, 0.5632, 0.9495], ["H", "2i", 0.2591, 0.0868, 0.3222], ["H", "2i", 0.2932, 0.6867, 0.6924], ["H", "2i", 0.3305, 0.9871, 0.7161], ["H", "2i", 0.3665, 0.6524, 0.4837], ["H", "2i", 0.3733, 0.8666, 0.961], ["H", "2i", 0.3872, 0.1273, 0.1485], ["H", "2i", 0.3783, 0.3034, 0.9379], ["H", "2i", 0.4103, 0.4992, 0.8455], ["H", "2i", 0.4617, 0.9814, 0.6063], ["H", "2i", 0.4968, 0.5317, 0.3525], ["H", "2i", 0.5037, 0.1892, 0.7356], ["O", "2i", 0.038, 0.4028, 0.7085], ["S", "2i", 0.2702, 0.0924, 0.5646]], "relaxed_in": "r²SCAN+rVV10", "starting_structure": "a measured one from the Crystallography Open Database"}, "values": {"refractive_index_at_long_wavelengths": 1.89, "electronic_permittivity": 3.57, "refractive_index_at_589_nm": 1.98, "refractive_index_at_589_nm_by_polarisation": {"at 32° from a": 1.62, "at 55° from b": 1.95, "at 23° from c": 2.31}, "birefringence_at_long_wavelengths": 0.542, "birefringence_at_589_nm": 0.683, "abbe_number": 12, "onset_of_direct_absorption_at_1_per_μm_eV": 3.51, "onset_above_band_gap_eV": 0.03, "onset_of_direct_absorption_at_10_per_μm_eV": 3.58, "direct_absorption_at_589_nm_per_μm": 0, "efficiency_of_an_ideal_solar_cell_0.5_μm_thick_by_direct_absorption_percent": 1.2}, "ground_state": {"method": "r²SCAN+rVV10", "program": "dft", "energy_above_hull_meV_per_atom": 174, "magnetic_order": "none"}, "notes_on_the_results": {"notes": ["Every transition is moved up by 0.72 eV, which makes the least direct gap 3.51 eV, as in HSE06. The band gap in HSE06 is 3.48 eV, and without phonons nothing is absorbed between the two.", "The transition across r²SCAN+rVV10's least direct gap, at a point near k = (0.04, −0.4, 0.08), is weak: its Kane energy 2|p|²/m is 0.71 eV, as a mean over polarisations. The first transition at that point whose mean Kane energy is 1 eV or more lies 0.49 eV higher. But absorption is strong just above that gap, so the transition across the least direct gap doesn't describe the edge.", "Some polarisation reaches 1 per μm at 3.51 eV, and at 4.35 eV all of them do, a spread of 0.83 eV. The first polarisation lies at 19° from c and the last at 28° from a, 87° apart.", "Up to 11 eV, the mean ε₂, smoothed by 0.1 eV, has 5 peaks, of which the lowest in energy and the most prominent are 4.9 at 3.8 eV, 3.1 at 4.8 eV, 4.4 at 6.1 eV and 1.9 at 10.3 eV."]}, "run_times": {"this_property": ["HSE06 single point with band energies (78 atoms, 12 k-points, bands at 9 k-points): 56 s on 32 vCPUs (Intel Xeon).", "r²SCAN+rVV10 single point with independent-particle optics (78 atoms, 36 k-points, 299 bands, k·p interpolation between the k-points): 89 s on 16 vCPUs (Intel Xeon).", "r²SCAN+rVV10 single point with independent-particle optics (78 atoms, 36 k-points, 1 k-point for the optics, 109 empty bands): 74 s on 16 vCPUs (Intel Xeon).", "Together these used 73 vCPU-minutes."]}}